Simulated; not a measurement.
{"formula": "BiCuOSe", "space_group": "P4/nmm", "property": "dielectric response", "method": {"name": "r²SCAN perturbation theory, at 0 K", "program": "dft", "known_error": "In our tests of r²SCAN on salts of Pb or Bi, without spin–orbit coupling, the static permittivity was typically 17% from the measured one and up to 68% (12 crystals), and the electronic permittivity was typically 26% too low where it was over 10 (6 crystals)."}, "notes": ["Our six compounds of Cu had electronic permittivities 15 to 38% too high.", "The indices and the reflectance, at normal incidence, hold well below the gap and above the vibrations, and the polarisability is by Clausius and Mossotti's relation. A single permittivity is a mean over directions, and the single index and the reflectance follow from the mean electronic permittivity. The principal indices are listed lowest first, and the birefringence is their spread.", "Tensors have x along a and y in the plane of a and b, and a Born tensor is that of the atom at its site's listed position, with a row for each direction of the field.", "The listed frequencies are harmonic, at Γ and transverse, with each degenerate set given once. Stability away from Γ wasn't calculated.", "The remaining notes are on the crystal's structure and ground state.", "The ground state's two gaps alone don't show whether spin–orbit coupling has inverted the bands.", "r²SCAN puts Cu's and Ag's filled d levels too high, so such a compound's gap is typically 0.6 to 1.1 eV too narrow, and can close.", "With spin–orbit coupling a gap in r²SCAN is usually too narrow, unless the bands are inverted, so it needn't be nearer the real one than the gap without."], "caution": "Some of these results are doubtful; see the notes after them.", "structure": {"origin_choice": 2, "cell": {"a": 3.916, "c": 9.035}, "sites": [["Bi", "2c", 0.25, 0.25, 0.3612], ["Cu", "2a", 0.75, 0.25, 0], ["O", "2b", 0.75, 0.25, 0.5], ["Se", "2c", 0.25, 0.25, 0.8276]], "relaxed_in": "r²SCAN", "starting_structure": "a calculated one from the Materials Project"}, "values": {"static_permittivity": 104, "electronic_permittivity": 12.9, "ionic_permittivity": 90.8, "refractive_index": 3.6, "principal_refractive_indices": [3.421, 3.681, 3.681], "birefringence": 0.26, "reflectance_below_the_gap": 0.319, "electronic_polarisability_Å3_per_formula_unit": 13.2, "static_permittivity_tensor": [[136, 0, 0], [0, 136, 0], [0, 0, 40.0]], "electronic_permittivity_tensor": [[13.5, 0, 0], [0, 13.5, 0], [0, 0, 11.7]], "born_charges_e": [{"site": "Bi", "mean": 6.24, "tensor": [[6.34, 0, 0], [0, 6.34, 0], [0, 0, 6.04]]}, {"site": "Cu", "mean": 1.2, "tensor": [[1.26, 0, 0], [0, 1.26, 0], [0, 0, 1.06]]}, {"site": "O", "mean": -4.26, "tensor": [[-4.18, 0, 0], [0, -4.18, 0], [0, 0, -4.41]]}, {"site": "Se", "mean": -3.19, "tensor": [[-3.43, 0, 0], [0, -3.43, 0], [0, 0, -2.69]]}], "infrared_active_frequencies_cm-1": [40, 75, 90, 141, 251, 408], "permittivity_that_each_adds": [54.9, 5.19, 19.4, 2.59, 7.12, 1.65], "other_optical_frequencies_cm-1": [61, 69, 102, 148, 151, 177, 354, 419], "highest_polar_longitudinal_frequency_cm-1": 494}, "ground_state": {"method": "r²SCAN", "program": "dft", "energy_above_hull_meV_per_atom": 0, "magnetic_order": "none"}, "notes_on_the_results": {"notes": ["The least direct gap is only 0.63 eV in r²SCAN, whose gaps are usually too narrow, and spin–orbit coupling is left out, so the electronic permittivity and the figures that follow from it may be far off.", "Of the 90.8 that the ions add to the mean permittivity, 54.9 comes from the vibration at 40 cm⁻¹ (kinetic energy 41% Bi, 34% Se and 25% Cu) and 19.4 from that at 90 cm⁻¹ (57% Cu and 39% Se). The polar vibrations' mean frequency, weighted by what each adds and taken over inverse squares, is 49 cm⁻¹.", "The lowest optical vibration's kinetic energy is 41% Bi, 34% Se and 25% Cu, and the highest one's 100% O.", "Spin–orbit coupling more than halves the gap in r²SCAN, so these values, which leave it out, may be far off.", "The structure's symmetry forbids piezoelectricity."]}, "run_times": {"this_property": ["r²SCAN DFPT Γ-point phonons, permittivity and Born charges with their ground state (8 atoms, 256 k-points, 1,014-point k-mesh for the density and further k-points of its own for the field's response): 2.1 min on 4 vCPUs (AMD EPYC 9R45).", "r²SCAN DFPT Γ-point phonons with their ground state (8 atoms, 1,152 k-points): 6 s on one H100 GPU.", "Together these used 8.3 vCPU-minutes and 6 s of an H100."]}}